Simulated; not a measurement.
{"formula": "GdAs", "space_group": "Fm-3m", "property": "formation and cohesive energy", "units": {"formation energy": "eV per atom", "cohesive energy": "eV per atom"}, "notes": ["The measured volume is a single paper's, mostly at room temperature, and other papers' can differ from it by 1 or 2%.", "These energies are for 0 K, without zero-point motion, and without spin–orbit coupling unless their method names it.", "The starting structure is a measured one from the Crystallography Open Database, with 2 atoms in the primitive cell.", "Each ground state has the lowest of a few collinear magnetic orders, which needn't be the real crystal's.", "A method without structure_from relaxed the crystal itself. Its time sums all of its runs on this crystal, with any search of magnetic orders. A method with structure_from starts from that ground state, whose runs its time leaves out, and so does one with relaxed_again_from, which then relaxes the crystal by its own method. Runs on elements and free atoms, which many crystals share, are mostly left out too. Machines differ, so like runs' times can differ severalfold. K-points are counted before symmetry."], "calculated": {"the local density approximation": [{"method": "LDA", "program": "our DFT code", "notes": ["Its PAW files were made for PBE, and in tests two programs' LDA formation energies typically differed by 0.01 eV per atom, and by 0.02 in oxides."], "values": {"formation energy": -1.574}, "volume_above_measured_percent": -5.5, "magnetic_order": "ferromagnetic, undecided", "vCPU_hours": 0.09, "longest_run": "Our DFT code, LDA relaxation (4 atoms, 2,048 k-points, spin-polarised, 5 steps): 9 s on 16 vCPUs (AMD EPYC)", "notes_on_the_results": {"notes": ["Its formation energy is from hcp Gd (space group P6_3/mmc, antiferromagnetic in LDA, unlike the real metal) and grey As (space group R-3m)."]}}], "GGAs": [{"method": "AM05", "program": "VASP 6.6.1", "values": {"formation energy": -1.532}, "volume_above_measured_percent": -2.3, "magnetic_order": "ferromagnetic, undecided", "notes_on_the_results": {"notes": ["Its formation energy is from hcp Gd (space group P6_3/mmc, antiferromagnetic in AM05, unlike the real metal) and grey As (space group R-3m)."]}}, {"method": "BLYP", "program": "our DFT code", "values": {"formation energy": -1.546}, "volume_above_measured_percent": 7.6, "magnetic_order": "antiferromagnetic, undecided", "vCPU_hours": 0.22, "longest_run": "Our DFT code, BLYP single point with band energies (4 atoms, 2,048 k-points, bands at 663 k-points, spin-polarised): 14 s on 16 vCPUs (AMD EPYC)", "notes_on_the_results": {"notes": ["Its formation energy is from hcp Gd (space group P6_3/mmc, antiferromagnetic in BLYP, unlike the real metal) and grey As (space group R-3m)."]}}, {"method": "PBE", "program": "VASP 6.6.1", "values": {"formation energy": -1.54}, "volume_above_measured_percent": 2.3, "magnetic_order": "ferromagnetic, undecided", "notes_on_the_results": {"notes": ["Its formation energy is from hcp Gd (space group P6_3/mmc, antiferromagnetic in PBE, unlike the real metal) and grey As (space group R-3m)."]}}, {"method": "PBE", "program": "our DFT code", "values": {"formation energy": -1.539}, "volume_above_measured_percent": 2.0, "magnetic_order": "ferromagnetic, undecided", "vCPU_hours": 0.16, "longest_run": "Our DFT code, PBE single point (8 atoms, 1,024 k-points, spin-polarised): 14 s on 16 vCPUs (AMD EPYC)", "notes_on_the_results": {"notes": ["Its formation energy is from hcp Gd (space group P6_3/mmc, antiferromagnetic in PBE, unlike the real metal) and grey As (space group R-3m)."]}}, {"method": "PBEsol", "program": "our DFT code", "values": {"formation energy": -1.554}, "volume_above_measured_percent": -2.6, "magnetic_order": "ferromagnetic, undecided", "vCPU_hours": 0.11, "longest_run": "Our DFT code, PBEsol relaxation (4 atoms, 2,048 k-points, spin-polarised, 4 steps): 12 s on 16 vCPUs (AMD EPYC)", "notes_on_the_results": {"notes": ["Its formation energy is from hcp Gd (space group P6_3/mmc, antiferromagnetic in PBEsol, unlike the real metal) and grey As (space group R-3m)."]}}, {"method": "PBEsol", "program": "VASP 6.6.1", "values": {"formation energy": -1.553}, "volume_above_measured_percent": -2.4, "magnetic_order": "ferromagnetic, undecided", "notes_on_the_results": {"notes": ["Its formation energy is from hcp Gd (space group P6_3/mmc, antiferromagnetic in PBEsol, unlike the real metal) and grey As (space group R-3m)."]}}, {"method": "revPBE", "program": "our DFT code", "values": {"formation energy": -1.498}, "volume_above_measured_percent": 4.2, "magnetic_order": "ferromagnetic, undecided", "vCPU_hours": 0.17, "longest_run": "Our DFT code, revPBE single point (8 atoms, 1,024 k-points, spin-polarised): 15 s on 16 vCPUs (Intel Xeon)"}, {"method": "RPBE", "program": "our DFT code", "values": {"formation energy": -1.484}, "volume_above_measured_percent": 5.1, "magnetic_order": "ferromagnetic, undecided", "vCPU_hours": 0.18, "longest_run": "Our DFT code, RPBE single point (8 atoms, 1,024 k-points, spin-polarised): 14 s on 16 vCPUs (Intel Xeon)"}], "GGAs with dispersion forces": [{"method": "BEEF-vdW", "program": "VASP 6.6.1", "values": {"formation energy": -1.513}, "volume_above_measured_percent": 4.4, "magnetic_order": "antiferromagnetic, undecided", "notes_on_the_results": {"notes": ["Its formation energy is from hcp Gd (space group P6_3/mmc, antiferromagnetic in BEEF-vdW, unlike the real metal) and grey As (space group R-3m)."]}}, {"method": "optB86b-vdW", "program": "VASP 6.6.1", "values": {"formation energy": -1.589}, "volume_above_measured_percent": -0.2, "magnetic_order": "ferromagnetic, undecided", "notes_on_the_results": {"notes": ["Its formation energy is from hcp Gd (space group P6_3/mmc, antiferromagnetic in optB86b-vdW, unlike the real metal) and grey As (space group R-3m)."]}}, {"method": "optB88-vdW", "program": "VASP 6.6.1", "values": {"formation energy": -1.61}, "volume_above_measured_percent": 1.6, "magnetic_order": "ferromagnetic, undecided", "notes_on_the_results": {"notes": ["Its formation energy is from hcp Gd (space group P6_3/mmc, antiferromagnetic in optB88-vdW, unlike the real metal) and grey As (space group R-3m)."]}}, {"method": "PBE+D3", "program": "our DFT code", "values": {"formation energy": -1.569}, "volume_above_measured_percent": -2.2, "magnetic_order": "ferromagnetic, undecided", "vCPU_hours": 0.13, "longest_run": "Our DFT code, PBE+D3 relaxation (4 atoms, 2,048 k-points, spin-polarised, 4 steps): 14 s on 16 vCPUs (AMD EPYC)", "notes_on_the_results": {"notes": ["Its formation energy is from hcp Gd (space group P6_3/mmc, antiferromagnetic in PBE+D3, unlike the real metal) and grey As (space group R-3m)."]}}, {"method": "rev-vdW-DF2", "program": "VASP 6.6.1", "values": {"formation energy": -1.583}, "volume_above_measured_percent": 0.3, "magnetic_order": "ferromagnetic, undecided", "notes_on_the_results": {"notes": ["Its formation energy is from hcp Gd (space group P6_3/mmc, antiferromagnetic in rev-vdW-DF2, unlike the real metal) and grey As (space group R-3m)."]}}, {"method": "revPBE+D3", "program": "our DFT code", "values": {"formation energy": -1.579}, "volume_above_measured_percent": -3.7, "magnetic_order": "ferromagnetic, undecided", "vCPU_hours": 0.089, "longest_run": "Our DFT code, revPBE+D3 single point (8 atoms, 432 k-points, spin-polarised, light settings): 10 s on 4 vCPUs (AMD EPYC)", "notes_on_the_results": {"notes": ["Its formation energy is from hcp Gd (space group P6_3/mmc, antiferromagnetic in revPBE+D3, unlike the real metal) and grey As (space group R-3m)."]}}, {"method": "rVV10", "program": "VASP 6.6.1", "values": {"formation energy": -1.506}, "volume_above_measured_percent": 3.8, "magnetic_order": "ferromagnetic, undecided", "notes_on_the_results": {"notes": ["Its formation energy is from hcp Gd (space group P6_3/mmc, antiferromagnetic in rVV10, unlike the real metal) and grey As (space group R-3m)."]}}, {"method": "vdW-DF-cx", "program": "VASP 6.6.1", "values": {"formation energy": -1.587}, "volume_above_measured_percent": -1.5, "magnetic_order": "ferromagnetic, undecided", "notes_on_the_results": {"notes": ["Its formation energy is from hcp Gd (space group P6_3/mmc, antiferromagnetic in vdW-DF-cx, unlike the real metal) and grey As (space group R-3m)."]}}, {"method": "vdW-DF2", "program": "VASP 6.6.1", "values": {"formation energy": -1.532}, "volume_above_measured_percent": 10.8, "magnetic_order": "antiferromagnetic", "notes_on_the_results": {"notes": ["Its formation energy is from hcp Gd (space group P6_3/mmc, antiferromagnetic in vdW-DF2, unlike the real metal) and grey As (space group R-3m)."]}}, {"method": "vdW-DF3-opt2", "program": "VASP 6.6.1", "values": {"formation energy": -1.583}, "volume_above_measured_percent": -0.2, "magnetic_order": "ferromagnetic, undecided", "notes_on_the_results": {"notes": ["Its formation energy is from hcp Gd (space group P6_3/mmc, antiferromagnetic in vdW-DF3-opt2, unlike the real metal) and grey As (space group R-3m)."]}}], "meta-GGAs": [{"method": "LAK", "program": "VASP 6.6.1", "values": {"formation energy": -1.564}, "volume_above_measured_percent": 6.0, "magnetic_order": "antiferromagnetic"}, {"method": "r²SCAN", "program": "our DFT code", "values": {"formation energy": -1.746, "cohesive energy": 5.19}, "volume_above_measured_percent": 1.7, "magnetic_order": "antiferromagnetic", "vCPU_hours": 0.33, "longest_run": "Our DFT code, r²SCAN relaxation (4 atoms, 2,048 k-points, spin-polarised, 4 steps): 22 s on 16 vCPUs (AMD EPYC)", "notes_on_the_results": {"notes": ["Its formation energy is from ferromagnetic hcp Gd (space group P6_3/mmc) and black As (space group Cmce, not its usual form)."]}}, {"method": "r²SCAN", "program": "VASP 6.6.1", "values": {"formation energy": -1.75, "cohesive energy": 5.19}, "volume_above_measured_percent": 1.8, "magnetic_order": "antiferromagnetic, undecided", "notes_on_the_results": {"notes": ["Its formation energy is from ferromagnetic hcp Gd (space group P6_3/mmc) and black As (space group Cmce, not its usual form)."]}}, {"method": "r²SCAN", "program": "ABINIT 10.8.3", "values": {"formation energy": -1.729}, "volume_above_measured_percent": 2.3, "magnetic_order": "antiferromagnetic", "notes_on_the_results": {"notes": ["Its formation energy is from ferromagnetic hcp Gd (space group P6_3/mmc) and black As (space group Cmce, not its usual form)."]}}, {"method": "r²SCAN+D3", "program": "our DFT code", "values": {"formation energy": -1.774}, "volume_above_measured_percent": -0.1, "magnetic_order": "antiferromagnetic, undecided", "vCPU_hours": 0.41, "longest_run": "Our DFT code, r²SCAN+D3 relaxation (4 atoms, 2,048 k-points, spin-polarised, 4 steps): 37 s on 16 vCPUs (Intel Xeon)"}, {"method": "r²SCAN+D4", "program": "our DFT code", "values": {"formation energy": -1.761}, "volume_above_measured_percent": 0.7, "magnetic_order": "antiferromagnetic, undecided", "vCPU_hours": 0.35, "longest_run": "Our DFT code, r²SCAN+D4 relaxation (4 atoms, 2,048 k-points, spin-polarised, 4 steps): 26 s on 16 vCPUs (AMD EPYC)"}, {"method": "r²SCAN+rVV10", "program": "our DFT code", "values": {"formation energy": -1.761, "cohesive energy": 5.44}, "volume_above_measured_percent": 0.4, "magnetic_order": "antiferromagnetic, undecided", "vCPU_hours": 0.39, "longest_run": "Our DFT code, r²SCAN+rVV10 single point with band energies (4 atoms, 2,048 k-points, bands at 739 k-points, spin-polarised): 31 s on 16 vCPUs (AMD EPYC)"}], "hybrid functionals": [{"method": "B3LYP", "program": "our DFT code", "values": {"formation energy": -1.721}, "volume_above_measured_percent": 5.8, "magnetic_order": "antiferromagnetic, undecided", "vCPU_hours": 5.8, "longest_run": "Our DFT code, B3LYP single point (4 atoms, 500 k-points, spin-polarised): 6.0 min on 16 vCPUs (AMD EPYC)"}, {"method": "HSE06", "program": "our DFT code", "values": {"formation energy": -1.701}, "volume_above_measured_percent": 1.7, "magnetic_order": "antiferromagnetic, undecided", "vCPU_hours": 5.8, "longest_run": "Our DFT code, HSE06 relaxation (2 atoms, 10×10×10 k-mesh, spin-polarised, 4 steps): 8.2 min on 16 vCPUs (AMD EPYC)"}, {"method": "HSE06+D3", "program": "our DFT code", "values": {"formation energy": -1.776}, "volume_above_measured_percent": -3.5, "magnetic_order": "antiferromagnetic, undecided", "vCPU_hours": 8.0, "longest_run": "Our DFT code, HSE06+D3 relaxation (4 atoms, 500 k-points, spin-polarised, 5 steps): 17 min on 16 vCPUs (Intel Xeon)"}, {"method": "HSEsol", "program": "our DFT code", "values": {"formation energy": -1.738}, "volume_above_measured_percent": -1.2, "magnetic_order": "antiferromagnetic, undecided", "vCPU_hours": 5.9, "longest_run": "Our DFT code, HSEsol relaxation (4 atoms, 500 k-points, spin-polarised, 5 steps): 8.4 min on 16 vCPUs (AMD EPYC)"}, {"method": "PBE0", "program": "our DFT code", "values": {"formation energy": -1.711}, "volume_above_measured_percent": 1.9, "magnetic_order": "antiferromagnetic, undecided", "vCPU_hours": 5.3, "longest_run": "Our DFT code, PBE0 relaxation (4 atoms, 500 k-points, spin-polarised, 4 steps): 7.8 min on 16 vCPUs (AMD EPYC)"}, {"method": "r²SCAN0", "program": "our DFT code", "values": {"formation energy": -1.826}, "volume_above_measured_percent": 2.2, "magnetic_order": "antiferromagnetic, undecided", "vCPU_hours": 4.6, "longest_run": "Our DFT code, r²SCAN0 relaxation (2 atoms, 10×10×10 k-mesh, spin-polarised, 4 steps): 4.8 min on 16 vCPUs (Intel Xeon)", "notes_on_the_results": {"notes": ["Its formation energy is from hcp Gd (space group P6_3/mmc, antiferromagnetic in the lowest state that our search found in r²SCAN0, unlike the real metal) and grey As (space group R-3m)."]}}, {"method": "r²SCANh", "program": "our DFT code", "values": {"formation energy": -1.776}, "volume_above_measured_percent": 1.9, "magnetic_order": "antiferromagnetic, undecided", "vCPU_hours": 5.1, "longest_run": "Our DFT code, r²SCANh relaxation (4 atoms, 500 k-points, spin-polarised, 4 steps): 6.4 min on 16 vCPUs (AMD EPYC)"}]}, "without_a_value": [{"methods": ["SCAN in VASP"], "why": "Our set-up doesn't run it."}, {"methods": ["revTPSS in VASP"], "why": "Our set-up doesn't run it."}, {"methods": ["MS2 in VASP"], "why": "Our set-up doesn't run it."}, {"methods": ["r²SCAN-L in VASP"], "why": "Our set-up doesn't run it."}, {"methods": ["OFR2 in VASP"], "why": "Our set-up doesn't run it."}]}